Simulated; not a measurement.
{"series": "IrO(CH2CHCH2)* → IrO* + CH2CHCH2*, on the clean faces of conductors", "what_changes": "the face", "about": "These values are gathered from the members' own records, and the series may have further members that aren't given here. A pair of members is compared in the methods that have both. The methods disagree on it if two put it in opposite orders, each by more than any stated margin, and it's otherwise too close to tell if one is within that margin. Signs are counted likewise. A percentage is null where the mean size is within the margin. Agreement between methods doesn't show that they're right.", "quantities": [{"quantity": "the reaction's energy, in eV", "methods_and_checks": ["Plane-wave PAW DFT. rev-vdW-DF2 made the structures and vibrations, from starts that learned potentials proposed, and r²SCAN+rVV10, optB88-vdW and RPBE are single points on those structures. optB88-vdW is close kin to rev-vdW-DF2, so their agreement shows little, and RPBE has no dispersion, so it binds large fragments too weakly. A star marks what is adsorbed. Each fragment is alone in its cell on a clean face, where a film that grows is crowded and rough. Energies are electronic, with no zero-point energy unless they say so. Against 9 binding energies of H, O and small molecules on Ru, Rh and Ir, derived from measurements, the mean absolute error was 0.33 eV (29% of the mean size) in rev-vdW-DF2, 0.49 (43%) in r²SCAN+rVV10, 0.33 (29%) in optB88-vdW and 0.29 (25%) in RPBE. In rev-vdW-DF2, all of them were too strong. RPBE's error is mostly that of NH₃ and two alkanes, which it binds too weakly or not at all. In rev-vdW-DF2, 7 differences between them of over 0.2 eV (0.61 on average) were 25% off, and 100% had the right sign. So rev-vdW-DF2 missed our pass mark (0.2 eV and 25%, with differences under 50% off and 85% right in sign). Trends between faces are barely tested. No measured case had a halogen, a precursor or a large ligand, or was on Mo or a compound. In all 26 whole reactions that were checked against tabulated enthalpies (of metal halides, carbonyls and RuO₄), all four methods put the way from the gaseous precursor to the film too far uphill, by a mean 1.6 to 1.9 eV a molecule (47% to 57% of the mean size). Their spread doesn't show this error, and how it's shared among the steps is unknown."], "members": [{"member": "Ir(100)", "rev-vdW-DF2": -1.02, "r²SCAN+rVV10": -1.03, "optB88-vdW": -1.0, "RPBE": -1.2}, {"member": "Ir(111)", "rev-vdW-DF2": -0.63, "r²SCAN+rVV10": -0.73, "optB88-vdW": -0.59, "RPBE": -0.6}, {"member": "Ir(211)", "rev-vdW-DF2": -1.02, "r²SCAN+rVV10": -1.08, "optB88-vdW": -1.03, "RPBE": -1.27}], "agreement": {"margin": 0.05, "all methods but RPBE": {"on_each_member's_sign": {"agree": 3, "disagree": 0}, "on_each_pair's_order": {"agree": 2, "disagree": 0, "too_close_to_tell": 1}}, "all methods": {"on_each_member's_sign": {"agree": 3, "disagree": 0}, "on_each_pair's_order": {"agree": 2, "disagree": 0, "too_close_to_tell": 1}}, "r²SCAN+rVV10 against rev-vdW-DF2": {"on_each_member's_sign": {"agree": 3, "disagree": 0}, "on_each_pair's_order": {"agree": 2, "disagree": 0, "too_close_to_tell": 1}, "mean_difference": -0.0567, "mean_absolute_difference_as_percent_of_the_mean_size": 6.4, "mean_absolute_difference_in_changes_between_members_as_percent_of_their_mean_size": 23.1}, "optB88-vdW against rev-vdW-DF2": {"on_each_member's_sign": {"agree": 3, "disagree": 0}, "on_each_pair's_order": {"agree": 2, "disagree": 0, "too_close_to_tell": 1}, "mean_difference": 0.0167, "mean_absolute_difference_as_percent_of_the_mean_size": 2.6, "mean_absolute_difference_in_changes_between_members_as_percent_of_their_mean_size": 12.8}, "RPBE against rev-vdW-DF2": {"on_each_member's_sign": {"agree": 3, "disagree": 0}, "on_each_pair's_order": {"agree": 2, "disagree": 0, "too_close_to_tell": 1}, "mean_difference": -0.133, "mean_absolute_difference_as_percent_of_the_mean_size": 17.2, "mean_absolute_difference_in_changes_between_members_as_percent_of_their_mean_size": 71.8}}}, {"quantity": "the barrier, as the rise from the reactants to the highest of them, the top and the products, in eV", "methods_and_checks": ["Plane-wave PAW DFT. rev-vdW-DF2 made the structures and vibrations, from starts that learned potentials proposed, and r²SCAN+rVV10, optB88-vdW and RPBE are single points on those structures. optB88-vdW is close kin to rev-vdW-DF2, so their agreement shows little, and RPBE has no dispersion, so it binds large fragments too weakly. A star marks what is adsorbed. Each fragment is alone in its cell on a clean face, where a film that grows is crowded and rough. Energies are electronic, with no zero-point energy unless they say so. Against 15 barriers of small molecules on Ru, Rh, Ir and NiAl, derived from measurements (three are those of functionals that match molecular beams, one of them RPBE), the mean absolute error was 0.41 eV (46% of the mean size) in rev-vdW-DF2, 0.50 (55%) in r²SCAN+rVV10, 0.35 (39%) in optB88-vdW and 0.16 (18%) in RPBE. On average rev-vdW-DF2 put the 7 from the gas 0.56 eV (77%) too low, the 5 splittings on the surface 0.29 eV (31%) too low and the 3 recombinations 0.28 eV (22%) too high. In rev-vdW-DF2, 29 differences between them of over 0.2 eV (0.87 on average) were 58% off, and 86% had the right sign. So rev-vdW-DF2 missed our pass mark (0.2 eV and 25%, with differences under 50% off and 85% right in sign). RPBE met it. Trends between faces are barely tested. No measured case had a halogen, a precursor or a large ligand, or was on Mo or a silicide. In all 26 whole reactions that were checked against tabulated enthalpies (of metal halides, carbonyls and RuO₄), all four methods put the way from the gaseous precursor to the film too far uphill, by a mean 1.6 to 1.9 eV a molecule (47% to 57% of the mean size). Their spread doesn't show this error, and how it's shared among the steps is unknown."], "members": [{"member": "Ir(100)", "rev-vdW-DF2": 0.93, "r²SCAN+rVV10": 0.87, "optB88-vdW": 0.96, "RPBE": 1.17}, {"member": "Ir(111)", "rev-vdW-DF2": 0.41, "r²SCAN+rVV10": 0.41, "optB88-vdW": 0.43, "RPBE": 0.45}, {"member": "Ir(211)", "rev-vdW-DF2": 0.29, "r²SCAN+rVV10": 0.3, "optB88-vdW": 0.28, "RPBE": 0.27}], "agreement": {"margin": 0.05, "all methods but RPBE": {"on_each_member's_sign": {"agree": 3, "disagree": 0}, "on_each_pair's_order": {"agree": 3, "disagree": 0}}, "all methods": {"on_each_member's_sign": {"agree": 3, "disagree": 0}, "on_each_pair's_order": {"agree": 3, "disagree": 0}}, "r²SCAN+rVV10 against rev-vdW-DF2": {"on_each_member's_sign": {"agree": 3, "disagree": 0}, "on_each_pair's_order": {"agree": 3, "disagree": 0}, "mean_difference": -0.0167, "mean_absolute_difference_as_percent_of_the_mean_size": 4.3, "mean_absolute_difference_in_changes_between_members_as_percent_of_their_mean_size": 10.9}, "optB88-vdW against rev-vdW-DF2": {"on_each_member's_sign": {"agree": 3, "disagree": 0}, "on_each_pair's_order": {"agree": 3, "disagree": 0}, "mean_difference": 0.0133, "mean_absolute_difference_as_percent_of_the_mean_size": 3.7, "mean_absolute_difference_in_changes_between_members_as_percent_of_their_mean_size": 6.2}, "RPBE against rev-vdW-DF2": {"on_each_member's_sign": {"agree": 3, "disagree": 0}, "on_each_pair's_order": {"agree": 3, "disagree": 0}, "mean_difference": 0.0867, "mean_absolute_difference_as_percent_of_the_mean_size": 18.4, "mean_absolute_difference_in_changes_between_members_as_percent_of_their_mean_size": 40.6}}}]}